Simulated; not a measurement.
{"formula": "NiIr", "space_group": "R-3m", "property": "Bader charges", "method": {"name": "r²SCAN, with Bader's analysis of the density", "program": "our DFT code", "known_error": "In our tests on over 100 crystals, our DFT code's and VASP's mean charges of an element differed by 0.01 e in the median, and by about 0.3 e at most, in perchlorates, where our DFT code's match a calculation with all the electrons."}, "notes": ["A Bader charge is not an oxidation state: in a salt it's usually smaller, and in an alloy it also counts how the atoms share the space.", "Our own script averages the atoms' charges, and gives any maximum of the density on a bond between two like atoms of a non-metal or metalloid to those atoms.", "Electrons between the atoms, as in an electride, count as an atom's unless the density has a maximum there.", "The values leave out spin–orbit coupling.", "The remaining notes are on the crystal's structure and ground state.", "r²SCAN can give a metal moments that are too large, or that the real one lacks, and can choose the wrong order."], "values": {"mean_charges_e": {"Ni": 0.14, "Ir": -0.14}, "mean_basin_volumes_Å3": {"Ni": 11.0, "Ir": 14.4}}, "structure": {"cell": {"a": 2.655, "c": 24.994}, "sites": [["Ni", "6c", 0, 0, 0.128], ["Ir", "6c", 0, 0, 0.3784]], "relaxed_in": "r²SCAN", "starting_structure": "a calculated one from the Alexandria database"}, "ground_state": {"method": "r²SCAN", "program": "our DFT code", "energy_above_hull_meV_per_atom": 90, "magnetic_order": "antiferromagnetic"}, "notes_on_the_results": {"notes": ["The remaining notes are on the crystal's structure and ground state.", "The crystal lies 90 meV per atom above another structure of this formula, one from Alexandria in space group I4_1/amd."]}, "run_times": {"this_property": ["Our DFT code, r²SCAN single point with Bader charges (8 atoms, 2,700 k-points, spin-polarised): 2.7 min on 16 vCPUs (Intel Xeon)."]}}